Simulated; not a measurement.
{"formula": "Na2CuSbS3", "space_group": "P2_1/c", "property": "Mössbauer parameters", "of": {"nucleus": "121Sb"}, "method": {"name": "r²SCAN", "program": "dft", "known_error": "In our tests its isomer shifts missed 16 measured ones by 0.5 mm/s on average, and its quadrupole couplings missed 83 measured ones of various elements, three of them Sb's, by 10% in the median."}, "notes": ["The parameters are for atoms at rest. Velocities are for the γ ray of 37.13 keV. The coupling is eQVzz, for the ground level's tabulated quadrupole moment Q of −543 mb (Stone, IAEA, INDC(NDS)-0833, 2021).", "The isomer shift is against InSb, from the density at the nucleus by a straight line that is fitted to the measured shifts of 16 sites. In our tests that line put InSb itself at +0.47 mm/s, and not at zero. How well it ranks similar crystals hasn't been tested.", "Spin–orbit coupling is left out, which can move the gradients at and beside Sb. In our tests it moved some heavy elements' by next to nothing, and Bi's in Bi₂Se₃ by over half.", "The remaining notes are on the crystal's structure and ground state.", "r²SCAN puts Cu's and Ag's filled d levels too high, so such a compound's gap is typically 0.6 to 1.1 eV too narrow, and can close."], "values": {"sites": {"Sb": {"isomer_shift_mm_per_s": -2.39, "quadrupole_coupling_mm_per_s": 11.09, "Vzz_1e21_V_per_m2": -25.3, "asymmetry": 0.17, "Vzz_axis": "at 50° to its shortest bond (to S)"}}}, "structure": {"cell": {"a": 5.852, "b": 16.945, "c": 7.035, "beta": 117.46}, "sites": [["Na", "4e", 0.0718, 0.1145, 0.1179], ["Na", "4e", 0.3446, 0.0392, 0.6926], ["Cu", "4e", 0.3934, 0.2154, 0.9064], ["Sb", "4e", 0.2442, 0.6731, 0.0184], ["S", "4e", 0.1591, 0.5557, 0.8048], ["S", "4e", 0.2078, 0.1979, 0.5476], ["S", "4e", 0.4169, 0.6125, 0.3719]], "relaxed_in": "r²SCAN", "starting_structure": "a calculated one from the Materials Project"}, "ground_state": {"method": "r²SCAN", "program": "dft", "energy_above_hull_meV_per_atom": 0, "magnetic_order": "none"}, "notes_on_the_results": {"notes": ["By Löwdin's projections, Sb's valence shell holds 1.71 s and 2.65 p electrons, of which the p orbital along the axis of Vzz holds 1.08 electrons, and the two across it 0.78 each on average. These counts move charge from anions to cations, so they compare only between sites with like neighbours, and to about 0.03 electron. In our tests such counts followed large changes of a gradient, but not always those of about 10%. In a few test crystals an s electron was worth about −19 mm/s of shift, and a p electron +1."]}, "run_times": {"this_property": ["r²SCAN single point with electric field gradients (28 atoms, 84 k-points): 24 s on 16 vCPUs (AMD EPYC).", "r²SCAN single point (28 atoms, 84 k-points): 37 s on 16 vCPUs (AMD EPYC).", "Together these used 16 vCPU-minutes."]}}